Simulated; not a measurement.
{"formula": "Cu2MoO4", "space_group": "Fddd", "property": "band gap under pressure", "method": {"name": "r²SCAN, from cells of slightly less and more volume with the shape and atoms relaxed, at 0 K", "program": "dft", "known_error": "In our tests of r²SCAN on nine mostly stiff crystals without moments, the gap's dE/d ln V was on average 1.0 eV from the measured one and its dE/dP 7 meV per GPa, though a soft crystal's error per GPa can be many times that."}, "notes": ["The remaining notes are on the crystal's structure and ground state.", "r²SCAN binds monovalent Cu in oxides too weakly against divalent Cu and the metal, by about 0.1 eV for each Cu atom in our test against measurement. So it makes Cu₂O unstable against CuO and Cu, though the real one is stable.", "r²SCAN puts Cu's and Ag's filled d levels too high, so such a compound's gap is typically 0.8 to 1.5 eV too narrow, and can close."], "caution": "Some of these results are doubtful; see the notes after them.", "structure": {"origin_choice": 2, "cell": {"a": 4.8, "b": 10.889, "c": 16.942}, "sites": [["Cu", "16g", 0.125, 0.125, 0.4915], ["Mo", "8a", 0.125, 0.125, 0.125], ["O", "32h", 0.093, 0.2829, 0.4374]], "relaxed_in": "r²SCAN", "starting_structure": "a calculated one from the Open Quantum Materials Database"}, "values": {"gap_slope_with_pressure_meV_per_GPa": null, "gap_slope_with_log_volume_eV": null, "least_direct_gap_slope_with_log_volume_eV": null, "hydrostatic_bulk_modulus_GPa": 56.3}, "ground_state": {"method": "r²SCAN", "program": "dft", "energy_above_hull_meV_per_atom": 94, "band_gap_eV": 0.97, "magnetic_order": "none"}, "notes_on_the_results": {"notes": ["With 2% less and more volume (steps of 0.02 in ln V), and the shape and atoms relaxed, the pressure changes by +1.06 and −1.19 GPa, which is a bulk modulus of 56.3 GPa. Each 1% of volume changes a by 1.36%, b by 0.08% and c by −0.44%.", "The r²SCAN gap changes by +10 meV when squeezed and by +1 meV when stretched. Those make no single slope. The squeezed side alone gives a dE/d ln V of −0.48 eV and the stretched side 0.03, and neither counts as a result.", "The least direct gap changes by +14 meV when squeezed and by −3 meV when stretched. Those make no single slope. The squeezed side alone gives a dE/d ln V of −0.69 eV and the stretched side −0.14, and neither counts as a result.", "A small strain leads to a lower energy, so the structure may be unstable, and these results are for it with its symmetry kept.", "The remaining notes are on the crystal's structure and ground state.", "The crystal's relaxation moved far from the starting structure."]}, "run_times": {"this_property": ["r²SCAN relaxation in a fixed cell, 8 runs (14 atoms, 192 k-points): from 9 s (2 steps) to 87 s (5 steps) on 16 vCPUs, summing to 4.8 min.", "r²SCAN single point with band energies, 3 runs (14 atoms, 160 k-points, bands at 29 k-points): 15 to 44 s each on 4 vCPUs, summing to 74 s.", "Together these used 81 vCPU-minutes."]}}